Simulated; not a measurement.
{"film": "amorphous In–Zn oxide (In:Zn = 1:3)", "defect": "one added H", "method": "Plane-wave PAW DFT in VASP 6.6.1, with the potentials In_d, Ga_d_GW, Zn, O and H, at 450 eV, in a periodic amorphous cell of about 72 metal atoms, made self-consistent at the one k-point (¼, ¼, ¼). Each run begins with a rough one in PBEsol, which in a charged cell gives a BRMIX warning, as it starts from neutral atoms. Every run is a single point at a structure that r²SCAN relaxed in our DFT code, in a cell that a learned potential had quenched. A defect's structure is a minimum from a search about one site. It needn't be the lowest there, nor its charge the stable one. The cell has one defect for about 100 O, and a uniform background cancels any charge. Its O are matched to the perfect film's by the least movement, which also names any vacant site, and a distance from the defect is from the nearest of that site and its H. r²SCAN and LAK are meta-GGAs, and HSE06 is a screened hybrid. A hyperfine coupling, as ESR or ENDOR sees it, is between the cell's one unpaired electron and a nucleus, with the atoms at rest, scalar relativity and no spin–orbit coupling. It has an isotropic (Fermi contact) part and a dipolar one, and its principal values include both. The core's polarisation is included for O, and left out for the metals. The nuclear g-factors are 5.586 for ¹H, −0.758 for ¹⁷O, 1.231 for ¹¹⁵In, 1.344 for ⁶⁹Ga and 0.350 for ⁶⁷Zn, from PySCF's table. An atom's spin is that within its own sphere, so the atoms' spins add up to less than one, and H's small sphere holds only about 37% of a neutral H atom's. The spread is the share of the atoms over which the spin lies, by the participation ratio of their spins' sizes. The pattern's standard deviation is that in field of all the ESR lines together, resolved splittings included, from the couplings of all the cell's In, Ga and H, taken as those isotopes, over all directions, at a g of 2 and in a much greater field. It isn't one line's width, and where one nucleus gives most of it, ESR may see separate lines. In, Ga and Zn count as bonded to O within 2.65, 2.35 and 2.5 Å, and to H within 2.45, 2.2 and 2.25, and H to O within 1.3.", "film's_making": "The film is modelled by 7 cubic, periodic and stoichiometric cells of 153 atoms, with no surface and no hydrogen of their own. A learned potential cooled each from a melt, at 30 K/ps from 1,900 to 700 K, at no pressure. Most compositions were cooled more slowly, but those like this one then tend to crystallise. 3 more of this film's cells were dropped for beginning to crystallise. r²SCAN relaxed the cells to zero pressure, though a cube keeps a shear stress of about 1 GPa, and aged them: it put a vacancy (neutral, and +2) or a proton at each O, or a hydride beside each metal atom, relaxed, undid that and relaxed again, and kept any form that was over 0.04 eV lower with no O–O or metal–metal bond. A wider search can still find lower ones. A sputtered or ALD film isn't made so, and its structure may differ.", "known_errors": "Such a form is almost never the stable one, and many sites have none. Of about 2,100, 99% lay over the mean of the two neighbouring charges in HSE06, and a neutral H atom by 1.7 to 3.2 eV. In eight small radicals in r²SCAN, each element's largest principal values were on average within 3% of those of PySCF with all electrons. In another, whose spin lies in a p orbital of O, r²SCAN's isotropic part there was 50% too large, and HSE06's 4%. At a Zn with spin in its d shell, the core's term that is left out can exceed the isotropic coupling. In six defects' cells in r²SCAN, four k-points moved the largest isotropic coupling by at most 3%, though in three the gap closed, so a larger cell, which wasn't tried, might not hold the electron so. LAK's and HSE06's values are at r²SCAN's structure, and would differ at their own. No second code has repeated a film.", "lab_check": "Against the largest principal values at ten nuclei, of interstitial Zn in ZnSe, H in CaF₂, muonium in MgO and the radicals ZnH, GaO and InO, HSE06's median miss was 5%, with eight within 30%, which passes our bars of 15% and three quarters. r²SCAN's was 5%, and LAK's 6%. But the only Ga and In among them, in GaO and InO, were 46 and 68% too small in HSE06, 30 and 44% in r²SCAN, and 10 and 12% in LAK. We found no measured coupling of a vacancy, or in a film.", "series": "Hyperfine couplings: added H atoms in amorphous In–Zn oxide (In:Zn = 1:3)", "cell": {"name": "cell 4, site 77", "atoms_with_no_defect": "In18 Zn54 O81", "side_Å": 12.36, "film's_density_g/cm³": 6.03}, "charge": "0", "hydrogen_is": "H on metal", "about_this_form": ["This form is a minimum in r²SCAN, but not in HSE06. Relaxing it in HSE06 in our DFT code led to another structure, with a move of 1.5 Å and a formation energy about 2.5 eV lower, whose highest electron lies in the conduction band. All values here, HSE06's included, are at r²SCAN's structure."], "electrons": "one fewer than O²⁻, OH⁻, H⁻ and H₂ need, as with a neutral H atom or a hole on O", "energy_over_the_mean_of_the_two_neighbouring_charges'_forms_(at_−1,_the_one_that_was_searched_as_H⁻_on_metal)_in_HSE06_in_dft,_which_is_positive_if_this_form_is_never_the_stable_one_eV": 2.17, "spin's_spread": {"r²SCAN": 0.056, "LAK": 0.057, "HSE06": 0.043}, "atom_with_the_most_spin_in_its_sphere": {"r²SCAN": "H 153", "LAK": "H 153", "HSE06": "H 153"}, "nuclei,_which_are_any_H_and_the_atoms_with_the_most_spin_or_contact_density": [{"nucleus": "¹H of atom 153", "neighbours_(and_how_many_O_each_metal_has)": "Zn at 1.71 Å (4 O), Zn at 2.13 Å (4 O); nearest O at 2.48 and 2.51 Å", "spin_in_s,_p_and_d": {"r²SCAN": "0.203 0.000 0.000", "LAK": "0.199 0.000 0.000", "HSE06": "0.242 0.000 0.000"}, "isotropic_coupling_MHz": {"r²SCAN": 783, "LAK": 763, "HSE06": 920}, "principal_values_MHz": {"r²SCAN": [781, 783, 784], "LAK": [762, 764, 764], "HSE06": [918, 920, 921]}}, {"nucleus": "¹⁷O of atom 125", "neighbours_(and_how_many_O_each_metal_has)": "Zn at 2.00 Å (5 O), Zn at 2.03 Å (4 O), Zn at 2.03 Å (5 O), In at 2.11 Å (5 O)", "from_the_defect_Å": 2.57, "in_the_perfect_film": "Zn at 2.00 Å (5 O), Zn at 2.01 Å (4 O), Zn at 2.04 Å (5 O), In at 2.12 Å (5 O)", "moved_from_there_Å": 0.06, "spin_in_s,_p_and_d": {"r²SCAN": "0.003 0.091 0.000", "LAK": "0.004 0.095 0.000", "HSE06": "0.004 0.092 0.000"}, "isotropic_coupling_MHz": {"r²SCAN": -27.0, "HSE06": -26.2}, "principal_values_MHz": {"r²SCAN": [-9.6, -9.7, -61.6], "LAK": [-14.3, -14.4, -65.4], "HSE06": [-8.5, -8.5, -61.7]}}, {"nucleus": "⁶⁷Zn of atom 20", "neighbours": "O at 1.97, 2.02, 2.03 and 2.05 Å; H at 1.71 Å; nearest metal Zn at 2.79 Å", "from_the_defect_Å": 1.71, "in_the_perfect_film": "O at 1.98, 1.99, 2.00 and 2.01 Å; nearest metal Zn at 2.81 Å", "moved_from_there_Å": 0.14, "spin_in_s,_p_and_d": {"r²SCAN": "-0.009 0.001 0.098", "LAK": "-0.010 -0.002 0.106", "HSE06": "-0.008 0.005 0.087"}, "isotropic_coupling_MHz": {"r²SCAN": -44.1, "LAK": -45.0, "HSE06": -41.2}, "principal_values_MHz": {"r²SCAN": [-22.6, -45.5, -64.1], "LAK": [-22.4, -46.2, -66.5], "HSE06": [-19.2, -44.7, -59.7]}}, {"nucleus": "¹⁷O of atom 130", "neighbours_(and_how_many_O_each_metal_has)": "Zn at 1.95 Å (4 O), Zn at 1.99 Å (4 O), Zn at 2.00 Å (4 O), Zn at 2.02 Å (4 O)", "from_the_defect_Å": 2.69, "in_the_perfect_film": "Zn at 1.96 Å (4 O), Zn at 1.98 Å (4 O), Zn at 2.00 Å (4 O), Zn at 2.00 Å (4 O)", "moved_from_there_Å": 0.02, "spin_in_s,_p_and_d": {"r²SCAN": "0.003 0.075 0.000", "LAK": "0.003 0.079 0.000", "HSE06": "0.003 0.069 0.000"}, "isotropic_coupling_MHz": {"r²SCAN": -22.0, "HSE06": -19.3}, "principal_values_MHz": {"r²SCAN": [-7.5, -7.6, -50.9], "LAK": [-11.6, -11.7, -54.7], "HSE06": [-5.7, -5.8, -46.4]}}, {"nucleus": "⁶⁷Zn of atom 24", "neighbours": "O at 2.00, 2.01, 2.01 and 2.08 Å; H at 2.13 Å; nearest metal Zn at 2.91 Å", "from_the_defect_Å": 2.13, "in_the_perfect_film": "O at 2.00, 2.01, 2.05, 2.14 and 2.15 Å; nearest metal Zn at 2.78 Å", "moved_from_there_Å": 0.1, "spin_in_s,_p_and_d": {"r²SCAN": "-0.004 -0.001 0.021", "LAK": "-0.004 -0.001 0.021", "HSE06": "-0.004 -0.001 0.017"}, "isotropic_coupling_MHz": {"r²SCAN": -17.7, "LAK": -15.4, "HSE06": -18.8}, "principal_values_MHz": {"r²SCAN": [-12.7, -18.7, -21.6], "LAK": [-10.4, -16.4, -19.5], "HSE06": [-13.9, -20.3, -22.1]}}, {"nucleus": "¹¹⁵In of atom 7", "neighbours": "O at 2.11, 2.11, 2.13, 2.13 and 2.18 Å; nearest metal Zn at 3.00 Å", "from_the_defect_Å": 3.53, "in_the_perfect_film": "O at 2.09, 2.12, 2.13, 2.14 and 2.15 Å; nearest metal Zn at 2.96 Å", "moved_from_there_Å": 0.01, "spin_in_s,_p_and_d": {"r²SCAN": "-0.001 -0.001 0.001", "LAK": "-0.001 -0.002 0.001", "HSE06": "-0.001 -0.001 0.001"}, "isotropic_coupling_MHz": {"r²SCAN": -22.2, "LAK": -27.2, "HSE06": -19.9}, "principal_values_MHz": {"r²SCAN": [-21.5, -22.1, -22.9], "LAK": [-26.3, -27.0, -28.3], "HSE06": [-19.4, -19.8, -20.5]}}, {"nucleus": "⁶⁷Zn of atom 30", "neighbours": "O at 1.93, 1.93, 1.99 and 2.04 Å; nearest metal Zn at 2.69 Å", "from_the_defect_Å": 2.54, "in_the_perfect_film": "O at 1.91, 1.94, 1.95 and 2.06 Å; nearest metal Zn at 2.68 Å", "moved_from_there_Å": 0.02, "spin_in_s,_p_and_d": {"r²SCAN": "-0.002 -0.002 0.005", "LAK": "-0.002 -0.002 0.005", "HSE06": "-0.002 -0.002 0.004"}, "isotropic_coupling_MHz": {"r²SCAN": -8.7, "LAK": -8.4, "HSE06": -9.2}, "principal_values_MHz": {"r²SCAN": [-7.8, -8.7, -9.8], "LAK": [-7.4, -8.3, -9.5], "HSE06": [-8.3, -9.3, -10.0]}}], "ESR_pattern's_standard_deviation_mT": {"whole": {"r²SCAN": 14.3, "LAK": 14.1, "HSE06": 16.6}, "without_the_nucleus_that_adds_most": {"r²SCAN": 3.2, "LAK": 3.5, "HSE06": 2.6}}, "run_times": ["r²SCAN single point with spin, and hyperfine couplings, in VASP (154 atoms): 1,328 s on 16 vCPUs (Intel Xeon).", "LAK single point with spin, and hyperfine couplings, in VASP (154 atoms): 1,271 s on 16 vCPUs (Intel Xeon).", "HSE06 single point with spin, and hyperfine couplings, in VASP (154 atoms): 3,139 s on 32 vCPUs (Intel Xeon)."]}